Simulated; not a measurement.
{"formula": "CaAgAs", "space_group": "Pnma", "property": "elastic stiffness", "method": {"name": "r²SCAN, from the stresses under strains of about 1% with the atoms relaxed, at 0 K", "program": "dft", "known_error": "In our tests of r²SCAN on semiconductors and insulators without moments, the bulk modulus was typically 6% from the measured one (167 crystals), and the shear modulus 4%, mostly too high (57). The strained cells have tetrahedra with Blöchl's correction."}, "notes": ["The constants are the independent ones, in Voigt's notation, with x along a and y in the plane of a and b.", "The first three moduli are a polycrystal's, as Hill's means of Reuss's and Voigt's bounds, and they give the sound speeds and the Debye temperature. The hydrostatic bulk modulus is a single crystal's, in the limit of zero pressure. The minimum conductivity is Cahill's estimate of what vibrations alone would carry in the same solid fully disordered, at high temperature, and isn't the crystal's.", "An elastically stable crystal can still have unstable vibrations."], "caution": "The crystal's structure or ground state is in some doubt; see the notes after the results.", "values": {"bulk_modulus_GPa": 65.9, "shear_modulus_GPa": 38.8, "young_modulus_GPa": 97.3, "poisson_ratio": 0.25, "elastically_stable": true, "elastic_constants_GPa": {"C11": 116, "C12": 34.9, "C13": 34.9, "C22": 126, "C23": 48.8, "C33": 116, "C44": 43.1, "C55": 34.3, "C66": 38.0}, "density_g_per_cm3": 5.75, "hydrostatic_bulk_modulus_GPa": 65.8, "bulk_modulus_bounds_GPa": [65.8, 66.1], "shear_modulus_bounds_GPa": [38.6, 39.0], "universal_anisotropy_index": 0.06, "bulk_over_shear_modulus": 1.7, "young_moduli_along_x_y_z_GPa": [101, 102, 92.6], "linear_compressibilities_along_x_y_z_per_TPa": [5.8, 4.37, 5.05], "longitudinal_sound_speed_km_per_s": 4.53, "transverse_sound_speed_km_per_s": 2.6, "mean_sound_speed_km_per_s": 2.89, "debye_temperature_K": 309, "minimum_lattice_thermal_conductivity_W_per_m_K": 0.7}, "measured": ["Measured on CaAgAs (P-62m): Debye temperature 278 K (single crystal, calorimetric, low-temperature Cp/T fit with T^3 and T^5 terms)."], "structure": {"cell": {"a": 7.294, "b": 4.285, "c": 8.241}, "sites": [["Ca", "4c", 0.0339, 0.25, 0.1838], ["Ag", "4c", 0.1341, 0.25, 0.558], ["As", "4c", 0.2496, 0.25, 0.8752]], "relaxed_in": "r²SCAN", "starting_structure": "a calculated one from the Open Quantum Materials Database"}, "ground_state": {"method": "r²SCAN", "program": "dft", "energy_above_hull_meV_per_atom": 14, "magnetic_order": "none"}, "notes_on_the_results": {"notes": ["The remaining notes are on the crystal's structure and ground state.", "The crystal lies 14 meV per atom above another structure of this formula, a measured one (COD 7209305) in space group P-62m.", "In r²SCAN, a gap as narrow as this crystal's is often half the real one, or less."]}, "run_times": {"this_property": ["r²SCAN relaxation in a fixed cell for the elastic constants, 6 runs (12 atoms, 1,440 k-points): from 57 s (2 steps) to 67 s (3 steps) on 16 vCPUs (AMD EPYC), summing to 6.1 min."]}}